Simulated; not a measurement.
{"formula": "V6Mn5Ru", "space_group": "Immm", "property": "electric field gradients and quadrupole couplings", "method": {"name": "r²SCAN", "program": "dft", "known_error": "In our tests on 74 crystals, none a known magnet or with a U, 83 quadrupole couplings lay typically 10% from the measured ones, but small ones can be far off, and in four salts with nearly degenerate d orbitals Fe's Mössbauer splittings were mostly 1.6 to 3 times too large."}, "notes": ["The gradients are for atoms at rest. Vzz is the tensor's principal value of largest size. A coupling is the size of eQVzz/h, for the isotope's tabulated quadrupole moment Q (Stone, IAEA, INDC(NDS)-0833, 2021). A site's number counts its element's sites in the structure's order.", "The gradients are those of the magnetic state, whose order, uneven filling of the orbitals or slight distortion can give a site a gradient or an asymmetry that the structure's symmetry forbids. Where it makes a site's atoms differ, the largest is given. An NQR line leaves out the hyperfine field of that order, which would split it.", "The remaining notes are on the crystal's structure and ground state.", "r²SCAN can give a metal moments that are too large, or that the real one lacks, and can choose the wrong order.", "r²SCAN's large moments on V made several metals' volumes over 5% too large in our tests."], "caution": "Some of these results are doubtful; see the notes after them.", "structure": {"cell": {"a": 4.232, "b": 5.979, "c": 12.696}, "sites": [["V", "4g", 0, 0.249, 0], ["V", "8l", 0, 0.2503, 0.3334], ["Mn", "2b", 0, 0.5, 0.5], ["Mn", "4i", 0, 0, 0.1668], ["Mn", "4j", 0.5, 0, 0.3324], ["Ru", "2c", 0.5, 0.5, 0]], "relaxed_in": "r²SCAN", "starting_structure": "a calculated one from the Alexandria database"}, "values": {"sites": {"V1": {"Vzz_1e21_V_per_m2": -0.09, "asymmetry": 0.65, "Vzz_axis": "along a", "isotope": "51V", "quadrupole_coupling_size_MHz": 0.118, "highest_NQR_line_MHz": 0.024}, "V2": {"Vzz_1e21_V_per_m2": -0.09, "asymmetry": 0.21, "Vzz_axis": "at 23° to its shortest bond (to Mn)", "isotope": "51V", "quadrupole_coupling_size_MHz": 0.111, "highest_NQR_line_MHz": 0.024}, "Mn1": {"Vzz_1e21_V_per_m2": 0.1, "asymmetry": 0.35, "isotope": "55Mn", "quadrupole_coupling_size_MHz": 0.836, "highest_NQR_line_MHz": 0.245}, "Mn2": {"Vzz_1e21_V_per_m2": -0.13, "asymmetry": 0.16, "isotope": "55Mn", "quadrupole_coupling_size_MHz": 1.06, "highest_NQR_line_MHz": 0.317}, "Mn3": {"Vzz_1e21_V_per_m2": -0.04, "asymmetry": 0.7, "isotope": "55Mn", "quadrupole_coupling_size_MHz": 0.358, "highest_NQR_line_MHz": 0.099}, "Ru": {"Vzz_1e21_V_per_m2": 0.35, "asymmetry": 0.84, "isotope": "101Ru", "quadrupole_coupling_size_MHz": 3.91, "highest_NQR_line_MHz": 1.06}}}, "ground_state": {"method": "r²SCAN", "program": "dft", "energy_above_hull_meV_per_atom": 2, "magnetic_order": "ferrimagnetic"}, "notes_on_the_results": {"notes": ["At V1, a coarser mesh of k-points changes the gradient by 9%.", "By Löwdin's projections, V1's d orbitals hold 3.90 electrons, and dxy + dx²−y² − (dxz + dyz)/2 − dz² is +0.06, with z along the axis of Vzz; V2's d orbitals hold 3.92 electrons, and dxy + dx²−y² − (dxz + dyz)/2 − dz² is +0.04, with z along the axis of Vzz. These counts move charge from anions to cations, so they compare only between sites with like neighbours, and to about 0.03 electron. A positive imbalance makes Vzz more positive, but uneven p orbitals, which aren't counted, often outweigh it.", "At Mn1, Mn2, Mn3 and Ru, a coarser mesh of k-points may change the gradient by up to a quarter, or by 0.04 × 10²¹ V/m² where it is small.", "Where the asymmetry is near 1, Vzz's sign and axis say little.", "The remaining notes are on the crystal's structure and ground state.", "The ground state leaves out spin–orbit coupling, which is strong on Ru, and can change or remove the moments, and with them the order and any gap."]}, "run_times": {"this_property": ["r²SCAN single point with electric field gradients, 2 runs (12 atoms, spin-polarised): 41 s (540 k-points) and 73 s (1,125 k-points) on 16 vCPUs (AMD EPYC).", "r²SCAN single point (12 atoms, 540 k-points, spin-polarised): 47 s on 16 vCPUs (AMD EPYC).", "Together these used 43 vCPU-minutes."]}}